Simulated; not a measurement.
{"formula": "CaGa2O4", "space_group": "P2_1/c", "property": "point defect", "of": {"defect": "interstitial Ca"}, "method": {"name": "r²SCAN supercell at one k-point, searched from several starting structures in PBEsol, relaxed in VASP, given its energies by single points in our DFT code, corrected for its size, and set against HSE06's band edges", "program": "VASP 6.6.1 for the supercells' structures, with our DFT code for their energies, our DFT code for the band edges and the permittivity, and pydefect 0.10.1 for the correction", "known_error": "This sort of defect wasn't checked systematically, but donors' levels deeper than 0.1 eV were 0.4 eV from measured ones on average, and anion vacancies' 0.6 eV; formation energies were 0.5 eV off for Schottky and Frenkel pairs, nearly all in halides, and a like calculation of neutral oxygen vacancies was 0.8 eV off. All those tests but the oxygen vacancies' had VASP's energies for the supercells, and not our DFT code's. The cells weren't relaxed again in our DFT code, which would usually change the energies only slightly."}, "notes": ["Charges from +2 to 0 were calculated, in a supercell of 112 atoms whose images lie 11.9 Å apart. There, at one mean-value k-point, away from Γ, VASP relaxed seven defect structures with PBEsol, and then, with r²SCAN, the best at each charge that the defect held. A relaxation stops, often at its first step in the second functional, once it is predicted to gain under 4 meV more in the first or 8 meV in the second, and that gain is counted. One that runs out of steps may have up to 50 meV left. The size correction (after Kumagai and Oba) uses a static permittivity of 9.2 to 11.5 by axis.", "Only its likeliest places were calculated, so a lower one may have been missed. Only the nearest neighbours are listed, so longer bonds may be left out. HSE06 often makes so wide a gap too narrow, by a few tenths of an eV or, in the widest, by over 2 eV, so levels may lie further from one edge or both than is given, and one just inside the true gap may be missed. The edges' error also passes into the formation energies of charged states, and of those with a shallow or localised carrier.", "The remaining notes are on the crystal's structure and ground state.", "The gap in r²SCAN is typically 20 to 30% too narrow, by our tests."], "caution": "Some of these results are doubtful; see the notes after them.", "values": {"host_band_gap_eV": 4.88, "stable_charges": [2, 1, 0], "further_charges_may_be_stable": true, "transition_levels": [{"charges": "+2/+1", "above_valence_band_eV": 4.69, "below_conduction_band_eV": 0.19, "kind": "shallow donor"}, {"charges": "+1/0", "above_valence_band_eV": 4.83, "below_conduction_band_eV": 0.05, "kind": "shallow donor"}], "formation_energy_with_fermi_level_at_valence_band_top_eV": {"+2": -5.53, "+1": -0.84, "0": 4.0}, "formation_energy_with_fermi_level_in_mid_gap_eV": -0.65, "growth_for_these_energies": {"favours_the_defect": "most", "chemical_potentials_from_elements_at_0_K_eV": {"Ca": -3.33}, "in_equilibrium_with": ["solid CaGa₄O₇ from the Materials Project", "solid Ca₃Ga₄O₉ from the Materials Project", "solid GaO from our own calculations"]}, "opposite_growth": {"chemical_potentials_from_elements_at_0_K_eV": {"Ca": -5.62}, "in_equilibrium_with": ["O₂ gas at 1000 K and 1 bar", "solid CaGa₄O₇ from the Materials Project", "solid Ca₃Ga₄O₉ from the Materials Project"], "adds_to_formation_energy_eV": 2.29}}, "structure": {"cell": {"a": 7.967, "b": 8.807, "c": 10.588, "beta": 94.86}, "sites": [["Ca", "4e", -0.0009, 0.2127, 0.1297], ["Ca", "4e", 0.4615, 0.236, 0.1468], ["Ga", "4e", 0.1749, 0.554, 0.1392], ["Ga", "4e", 0.2356, 0.059, 0.3698], ["Ga", "4e", 0.2898, 0.6096, 0.6177], ["Ga", "4e", 0.3011, 0.0951, 0.8907], ["O", "4e", 0.029, 0.5285, 0.825], ["O", "4e", 0.1362, 0.7426, 0.0702], ["O", "4e", 0.2085, 0.0703, 0.044], ["O", "4e", 0.2317, 0.2454, 0.2856], ["O", "4e", 0.2753, 0.0848, 0.5411], ["O", "4e", 0.2752, 0.587, 0.303], ["O", "4e", 0.3723, 0.5633, 0.7819], ["O", "4e", 0.4871, 0.6639, 0.5525]], "relaxed_in": "r²SCAN", "starting_structure": "a measured one from the Crystallography Open Database"}, "ground_state": {"method": "r²SCAN", "program": "our DFT code", "energy_above_hull_meV_per_atom": 1, "magnetic_order": "none"}, "notes_on_the_results": {"notes": ["Aligned by the mean electrostatic potential, HSE06's valence-band top lies 0.77 eV below r²SCAN's, and its conduction-band bottom 0.35 eV above r²SCAN's, whose gap is 3.76 eV with the supercell's settings. Unless it is said below, a deep level stays put while those edges move, so its depth changes by that edge's shift.", "The formation energies and levels are from single points in our DFT code with r²SCAN, at the same k-point, on the structures that VASP relaxed: the perfect cell's and the defect's at a charge of +2. The elements' energies are our DFT code's too, as the chemical potentials are. The structures, the spins, the orbitals that decide which states count and the band masses are VASP's. So are r²SCAN's own gap and band edges above.", "The level (+2/+1) is shallow: no deeper state of its electron was found by a search that began in PBEsol, and a hydrogen-like model with a calculated band mass of 0.38 free-electron masses binds it by roughly 0.19 eV. The level (+1/0) is shallow: no deeper state of its electron was found by a search that began in PBEsol, and a hydrogen-like model with a calculated band mass of 0.38 free-electron masses binds it by roughly 0.047 eV.", "At a charge of +2, it has 5 O at 2.26 to 2.37 Å.", "These energies put the crystal 1 meV per atom above its competing phases of other formulas, which is within the functional's error, so it is taken as level with them, which narrows the chemical potentials' range or fixes them. From its element at 0 K, whatever else that would form, it costs 3.33 eV less.", "No run was made at a negative charge, since the search stops where PBEsol shows no level of the defect's own for more electrons, so such a state isn't ruled out.", "O₂ is taken as no richer than at 1000 K and 1 bar, and all else is at 0 K. With the Fermi level less than 2.76 eV above the valence-band top its energy is below zero, so it would form until it had pushed the Fermi level back.", "Another form of this crystal is 3 meV per atom lower, so this one may be unstable to a distortion that this supercell can't hold."]}, "run_times": {"this_property": ["Our DFT code, r²SCAN single point (56 atoms, 18 k-points): 14 s on 16 vCPUs (AMD EPYC).", "Our DFT code, r²SCAN single point, 2 runs (1 k-point): 40 s (112 atoms) and 1.8 min (113 atoms, charged cell) on 4 vCPUs (Intel Xeon).", "Our DFT code, HSE06 single point (56 atoms, 8 k-points): 2.6 min on 32 vCPUs (AMD EPYC).", "Our DFT code, r²SCAN single point with band energies (56 atoms, 36 k-points, bands at 4 k-points): 22 s on 16 vCPUs (AMD EPYC).", "Our DFT code, r²SCAN DFPT Γ-point phonons, permittivity and Born charges with their ground state (56 atoms, 18 k-points, further k-points of its own for the field's response): 12 min on 16 vCPUs (AMD EPYC).", "pydefect, finite-size charge corrections, 6 runs: 2 to 3 s each on 4 vCPUs (AMD EPYC), summing to 16 s.", "Its runs, timed or not, include those on the perfect crystal, and any on an element, but not those behind its hull of competing phases."]}}